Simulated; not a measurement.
{"formula": "BiCu2AlSe4", "space_group": "I-42m", "property": "spin–orbit splittings at the band edges", "method": {"name": "r²SCAN with spin–orbit coupling", "program": "dft", "known_error": "In our tests on 11 semiconductors with no atom heavier than tellurium, r²SCAN's split-off energies were typically 5% under the measured ones (in Carrier and Wei, arXiv:cond-mat/0403409), while its gaps are usually too narrow, and its spin splittings have had only one test against measurement (Sakano et al., arXiv:1205.3005)."}, "notes": ["The bands, and so the gap, were made self-consistent with spin–orbit coupling, with no atom moved.", "Coordinates of k are in the reciprocal axes of the conventional cell.", "The remaining notes are on the crystal's structure and ground state.", "The ground state's two gaps alone don't show whether spin–orbit coupling has inverted the bands.", "r²SCAN+rVV10 puts Cu's and Ag's filled d levels too high, so such a compound's gap is typically 0.6 to 1.1 eV too narrow, and can close.", "With spin–orbit coupling a gap in r²SCAN+rVV10 is usually too narrow, unless the bands are inverted, so it needn't be nearer the real one than the gap without."], "caution": "Some of these results are doubtful; see the notes after them.", "structure": {"cell": {"a": 5.896, "c": 11.106}, "sites": [["Bi", "2a", 0, 0, 0], ["Cu", "4d", 0, 0.5, 0.25], ["Al", "2b", 0, 0, 0.5], ["Se", "8i", 0.2176, 0.2176, 0.359]], "relaxed_in": "r²SCAN+rVV10", "starting_structure": "a calculated one from the Alexandria database"}, "values": {"r²SCAN_gap_without_the_coupling_eV": 0.41, "r²SCAN_gap_with_the_coupling_eV": 0.14, "valence_top_at": "near k = (0.49, 0, 0.53)", "conduction_bottom_at": "near k = (0.06, 0.06, 1)", "valence_spin_splitting_meV": 8, "valence_spin_splitting_coefficient_α_eV_Å": 0.21, "conduction_spin_splitting_meV": 360, "conduction_spin_splitting_coefficient_α_eV_Å": 1.9}, "ground_state": {"method": "r²SCAN+rVV10", "program": "dft", "energy_above_hull_meV_per_atom": 87, "magnetic_order": "none"}, "notes_on_the_results": {"notes": ["In so narrow a gap the coupling may have inverted the bands, which this calculation doesn't check.", "r²SCAN's gap with the coupling, 0.14 eV, is well under HSE06's with spin–orbit coupling, 0.40, which can make the spin splittings many times too large.", "Without the coupling, neither edge is a threefold level that lies clear of the other bands, so no split-off energy is given.", "Spins at the valence edge: the band's two branches lie 8.3 meV apart. The edge lies 0.021 Å⁻¹ from the zone-boundary point k = (0.5, 0, 0.5), where time reversal makes them meet, and 2.3 meV higher than the band there. Near that point they part by 2αk, with a linear coefficient α of 0.21 eV Å along [3 0 −1] and 0.08 across it. The spins mix Rashba's pattern with a radial one. Their component along any one axis makes up at most 79% of their squared length, with each direction of k weighted by its splitting squared. The points that are equivalent to it, or nearly, have other axes, and over them all the share is 51%. Rashba's pattern makes up 73% of the spins' squared length, with the same weights.", "Spins at the conduction edge: the band's two branches lie 356 meV apart. The edge lies 0.094 Å⁻¹ from the zone-boundary point k = (0, 0, 1), where time reversal makes them meet, and 99 meV lower than the band there. Near that point they part by 2αk, with a linear coefficient α of 1.92 eV Å across [0 0 1] and next to nothing along it. The spins turn the opposite way to k as k goes round the point, in Dresselhaus's pattern. Their component along any one axis makes up at most 50% of their squared length, with each direction of k weighted by its splitting squared. Rashba's pattern makes up 0% of the spins' squared length, with the same weights."]}, "run_times": {"this_property": ["r²SCAN single point, 2 runs (8 atoms): 10 s (75 k-points) and 14 s (200 k-points) on 4 vCPUs (AMD EPYC).", "r²SCAN single point with band energies, 2 runs (8 atoms, 147 k-points): 9 s (bands at 11 k-points) and 25 s (bands at 70 k-points) on 4 vCPUs (AMD EPYC).", "r²SCAN+SOC single point with band energies (8 atoms, 75 k-points, with a search for the band edges over many further k-points): 29 s on 16 vCPUs (AMD EPYC).", "Together these used 12 vCPU-minutes."]}}